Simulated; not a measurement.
{"formula": "Sc5Pd4Sn", "space_group": "P4/mmm", "property": "optical response and colour of a metal", "method": {"name": "r²SCAN", "program": "dft", "known_error": "In our tests on 21 metals, its reflectance near 633 nm missed the measured one by 4 percentage points in the median, but by 19 to 28 in copper, TiN and AuAl₂, and in an earlier test by 38 in VN."}, "notes": ["The spectrum is that of independent particles, without local fields or spin–orbit coupling. The free electrons' damping isn't calculated, but taken as 0.1 eV. The transitions between bands are smeared by 0.1 eV, and their lifetimes, which would smooth peaks and dips, are left out.", "A reflectance is a flat surface's at normal incidence, and the colour is that of its mirror reflection in daylight. They and ε are means over polarisations. The film is free-standing and has that mean ε, and the sunlight is AM1.5G. The sphere is far smaller than the wavelength, and a value for a range is a mean over photon energy. The dip is the lowest clear local minimum from 390 to 750 nm, and its place is only rough.", "The lowest plasmon is taken as the first energy at which ε₁ rises through zero with an ε₂ under 2, or under 5 if that zero is sharp. The strongest peak of energy loss can lie far higher. Over 8 eV ε₁ often grazes zero, so the plasmon can be many eV wide, and another zero could have counted. Its energy hasn't been tested against measurement."], "values": {"unscreened_plasma_energy_of_free_electrons_eV": 4.72, "least_unscreened_plasma_energy_over_polarisations_eV": 3.07, "polarisation_of_plasmon_and_onset": "across c", "lowest_plasmon_eV": 11.52, "interband_onset_eV": null, "reflectance_percent": {"450 nm": 33, "550 nm": 44, "633 nm": 52, "650 nm": 55}, "permittivity_at_633_nm": {"ε1": -4.0, "ε2": 10}, "dip_in_reflectance": {"wavelength_nm": 430, "reflectance_percent": 32}, "interband_ε2": {"0.5 eV": 68, "0.75 eV": 34, "1 eV": 25, "1.25 eV": 20, "1.5 eV": 15, "2 eV": 9.6, "3 eV": 8.4, "5 eV": 13}, "plasmonic_quality_−ε1/ε2_at_633_nm": 0.4, "colour_CIELAB": {"L*": 73, "a*": 2, "b*": 12, "C*": 13}, "sunlight_absorbed_by_an_opaque_piece_percent": 41, "daylight_through_a_10_nm_film_percent": 43, "width_of_hyperbolic_range_eV": 0.0, "absorption_of_a_small_sphere_in_water_um2_per_um3": {"400 to 700 nm": 24, "700 to 1350 nm": 6.8}, "mean_interband_ε2_from_800_to_2500_nm": 28}, "structure": {"cell": {"a": 3.295, "c": 17.355}, "sites": [["Sc", "1a", 0, 0, 0], ["Sc", "2g", 0, 0, 0.1895], ["Sc", "2g", 0, 0, 0.3789], ["Pd", "2h", 0.5, 0.5, 0.0935], ["Pd", "2h", 0.5, 0.5, 0.2826], ["Sn", "1d", 0.5, 0.5, 0.5]], "relaxed_in": "r²SCAN", "starting_structure": "a calculated one from the Alexandria database"}, "ground_state": {"method": "r²SCAN", "program": "dft", "energy_above_hull_meV_per_atom": 44, "magnetic_order": "none"}, "notes_on_the_results": {"notes": ["The free electrons' plasma energy is 4.72 eV (5.4 across c and 3.1 along c). The plasmon is given for light polarised across c, where the crystal conducts best. That polarisation's ε₁ first rises through zero at 2.60 eV, but with an ε₂ of 7.9 that is too damped to count as a plasmon. The lowest zero that is sharp, or has little loss, is the plasmon at 11.52 eV.", "Up to 8 eV, the mean ε₂ of the transitions between bands has a local peak of 16 at 4.6 eV. For light polarised across c, the ε₂ of the transitions between bands is already over 1 at 0.3 eV, the lowest energy that is looked at, so no onset is given. A clear window, in which it stays under 1 just above the plasmon, is looked for only where the plasmon lies under 5 eV.", "Between 0.5 and 5 eV, a small sphere of it in water absorbs with its most prominent peak at 3.48 eV, where its cross-section for each volume is 28 μm² per μm³ and ε is 2.6 + 8.3i for the polarisation that absorbs most. By 5 eV that cross-section has risen further, to 41. The sphere's plasmon needs ε₁ near −3.5 and a small ε₂.", "From 2.35 eV to 2.60 eV, ε₁ is negative for one polarisation and positive for another, and that is the widest of several such stretches. But to count as hyperbolic it has to be larger in size than ε₂ in both, and no such range is 0.05 eV wide. Within that stretch it comes nearest at 2.48 eV, where ε is −0.87 + 8.7i across c and 0.77 + 8.0i along c."]}, "run_times": {"this_property": ["r²SCAN single point with independent-particle optics (10 atoms, 507 k-points, 174 bands, k·p interpolation between the k-points): 2.4 min on 4 vCPUs (AMD EPYC)."]}}